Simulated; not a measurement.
{"formula": "Sc7Cu2Te2", "space_group": "Imm2", "property": "electric field gradients and quadrupole couplings", "method": {"name": "r²SCAN", "program": "dft", "known_error": "In our tests on 74 crystals, none a known magnet or with a U, 83 quadrupole couplings lay typically 10% from the measured ones, but small ones can be far off, and in four salts with nearly degenerate d orbitals Fe's Mössbauer splittings were mostly 1.6 to 3 times too large."}, "notes": ["The gradients are for atoms at rest. Vzz is the tensor's principal value of largest size. A coupling is the size of eQVzz/h, for the isotope's tabulated quadrupole moment Q (Stone, IAEA, INDC(NDS)-0833, 2021). A site's number counts its element's sites in the structure's order.", "Spin–orbit coupling is left out, which can move the gradients at and beside Te. In our tests it moved some heavy elements' by next to nothing, and Bi's in Bi₂Se₃ by over half.", "The gradients are those of the magnetic state, whose order, uneven filling of the orbitals or slight distortion can give a site a gradient or an asymmetry that the structure's symmetry forbids. Where it makes a site's atoms differ, the largest is given. An NQR line leaves out the hyperfine field of that order, which would split it."], "caution": "The crystal's structure or ground state is in some doubt; see the notes after the results.", "structure": {"cell": {"a": 3.78, "b": 14.241, "c": 9.035}, "sites": [["Sc", "2a", 0, 0, 0], ["Sc", "4d", 0, 0.1314, 0.4133], ["Sc", "4d", 0, 0.3135, 0.6217], ["Sc", "4d", 0, 0.3546, 0.2652], ["Cu", "4d", 0, 0.2345, 0.9313], ["Te", "2a", 0, 0, 0.6639], ["Te", "2b", 0, 0.5, 0.7613]], "relaxed_in": "r²SCAN", "starting_structure": "a calculated one, made by putting other elements into a structure from the Materials Project or the Crystallography Open Database and relaxing it with the learned potential PET-OMat"}, "values": {"sites": {"Sc1": {"Vzz_1e21_V_per_m2": 2.22, "asymmetry": 0.55, "isotope": "45Sc", "quadrupole_coupling_size_MHz": 11.8, "highest_NQR_line_MHz": 2.46}, "Sc2": {"Vzz_1e21_V_per_m2": -2.14, "asymmetry": 0.1, "isotope": "45Sc", "quadrupole_coupling_size_MHz": 11.4, "highest_NQR_line_MHz": 2.44}, "Sc3": {"Vzz_1e21_V_per_m2": 2.56, "asymmetry": 0.31, "isotope": "45Sc", "quadrupole_coupling_size_MHz": 13.6, "highest_NQR_line_MHz": 2.89}, "Sc4": {"Vzz_1e21_V_per_m2": -1.13, "asymmetry": 0.16, "isotope": "45Sc", "quadrupole_coupling_size_MHz": 6.03, "highest_NQR_line_MHz": 1.29}, "Cu": {"Vzz_1e21_V_per_m2": 2.97, "asymmetry": 0.59, "Vzz_axis": "along a", "isotope": "63Cu", "quadrupole_coupling_size_MHz": 15.8, "highest_NQR_line_MHz": 8.35}, "Te1": {"Vzz_1e21_V_per_m2": -9.66, "asymmetry": 0.07}, "Te2": {"Vzz_1e21_V_per_m2": -3.36, "asymmetry": 0.4}}}, "ground_state": {"method": "r²SCAN", "program": "dft", "energy_above_hull_meV_per_atom": 18, "magnetic_order": "ferromagnetic", "kind_of_order_is_decided_in_this_method": false}, "notes_on_the_results": {"notes": ["By Löwdin's projections, Cu's d orbitals hold 9.64 electrons, and dxy + dx²−y² − (dxz + dyz)/2 − dz² is +0.03, with z along the axis of Vzz. These counts move charge from anions to cations, so they compare only between sites with like neighbours, and to about 0.03 electron. A positive imbalance makes Vzz more positive, but uneven p orbitals, which aren't counted, often outweigh it.", "At Sc1, Sc2, Sc3, Sc4, Te1 and Te2, a coarser mesh of k-points may change the gradient by up to a quarter, or by 0.04 × 10²¹ V/m² where it is small.", "The remaining notes are on the crystal's structure and ground state.", "The magnetic order is undecided, since the lowest states are too close to rank with confidence. DFT often gives a metal weak moments that the real one lacks, so this one's may not be real."]}, "run_times": {"this_property": ["r²SCAN single point with electric field gradients, 2 runs (11 atoms, spin-polarised): 74 s (432 k-points) and 2.2 min (864 k-points) on 16 vCPUs (AMD EPYC).", "r²SCAN single point (11 atoms, 540 k-points, spin-polarised): 1.8 min on 16 vCPUs (AMD EPYC).", "Together these used 83 vCPU-minutes."]}}